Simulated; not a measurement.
{"formula": "EuTl3", "space_group": "P6_3/mmc", "property": "relaxed structure and formation energy", "method": {"name": "r²SCAN", "program": "our DFT code", "known_error": "On alloys and other crystals with few anions or none in our tests, it missed measured formation enthalpies by 0.05 eV per atom and volumes by 1.5% on average. Its competing phases and elements may have used one too. Put on one zero, their energies agreed within 0.13 meV per atom in nine of ten, but about one magnetic run in fifty ended in another state."}, "notes": ["A learned potential took the relaxation's first steps, and DFT finished it. No distortion of lower symmetry was looked for, except any that an order of spins or orbitals brings, so the crystal may be unstable against one.", "The values with spin–orbit coupling rest on a further run, with no atom moved and the spins started along c. All the others leave it out. In our tests on six compounds, our DFT code and VASP differed by 0.01 eV per atom on average in the coupling's effect on the formation energy.", "The hull is built from a list of measured and predicted phases of these elements, in the same method. Most of those were relaxed by a learned potential and then loosely by DFT, which in a few left the potential's cell as it was.", "Without spin–orbit coupling, which lowers free atoms of Tl, Pb, Bi and Po, the cohesive energy is too high.", "The states at the Fermi level are averaged over about 0.1 eV.", "A real form can lie above another if it is made at high pressure or temperature. DFT can also misrank two forms, as r²SCAN puts rutile above anatase, and hcp Co above bcc.", "r²SCAN puts Eu's filled 4f levels too high, which narrows the gap of a compound of divalent Eu or closes it, and its volume can be 5% too small.", "r²SCAN can choose the wrong magnetic order in a metal."], "caution": "Some of these results are doubtful; see the notes after them.", "structure": {"cell": {"a": 7.062, "c": 5.314}, "sites": [["Eu", "2c", "1/3", "2/3", 0.25], ["Tl", "6h", 0.838, 0.676, 0.25]], "relaxed_in": "r²SCAN", "before_relaxation": {"source": "a calculated one from the Materials Project", "space_group": "P6_3/mmc", "cell": {"a": 6.962, "c": 5.494}, "sites": [["Eu", "2c", "1/3", "2/3", 0.25], ["Tl", "6h", 0.8381, 0.6762, 0.25]]}}, "values": {"formation_energy_eV_per_atom": -0.332, "energy_above_hull_meV_per_atom": 8, "cohesive_energy_eV_per_atom": 2.44, "band_gap_eV": 0.0, "states_at_fermi_level_per_eV_per_atom": 0.68, "unenhanced_sommerfeld_coefficient_mJ_per_K2_per_mol_of_atoms": 1.6, "density_g_per_cm3": 11.07, "volume_Å3_per_atom": 28.69, "magnetic_order": "antiferromagnetic", "kind_of_order_is_decided_in_this_method": true, "net_moment_μB_per_formula_unit": 0.0, "formation_energy_with_spin_orbit_eV_per_atom": -0.377, "band_gap_with_spin_orbit_eV": 0.0, "states_at_fermi_level_with_spin_orbit_per_eV_per_atom": 0.72, "dimensions_of_bonding": 3, "is_polar": false, "nearest_neighbours_Å": {"Tl–Tl": 3.31, "Eu–Tl": 3.38}, "neighbours": {"Eu": "12 Tl (6 at 3.38 and 6 at 3.53 Å) [anticuboctahedron]", "Tl": "8 Tl (4 at 3.31, 2 at 3.43 and 2 at 3.63 Å) and 4 Eu (2 at 3.38 and 2 at 3.53 Å) [anticuboctahedron]"}, "lowest_mixture_of_other_formulas": [{"formula": "EuTl2", "space_group": "P6_3/mmc", "share_of_atoms": 0.75, "formation_energy_eV_per_atom": -0.437, "structure_is_from": "the Materials Project"}, {"formula": "Tl", "share_of_atoms": 0.25}], "energy_above_that_mixture_meV_per_atom": -5}, "measured": ["Measured on EuTl3 (Pm-3m): volume 26.26 Å³/atom (diffraction)."], "notes_on_the_results": {"notes": ["The formation energy is relative to distorted bcc Eu (antiferromagnetic in r²SCAN) and hcp Tl.", "The crystal lies 8 meV per atom above another structure of this formula, one from the Materials Project in space group Pm-3m. That structure has a formation energy of −0.340 eV per atom and 28.4 Å³ per atom, and is listed with 4 atoms in its primitive cell. On its own mesh of k-points, that structure's gap is zero in r²SCAN. The Materials Project or the COD lists a sample in that space group.", "The relaxed crystal is itself among the listed phases, one from the Materials Project, and the Materials Project or the COD lists a sample in its space group.", "In its magnetic order, a distortion strains the crystal by up to 0.2% and shifts atoms by up to 0.01 Å, which is averaged out in the structure that is given."]}, "run_times": {"relaxation_and_ground_state": ["Our DFT code, r²SCAN single point, 5 runs (8 atoms, spin-polarised): from 13 s (80 k-points) to 33 s (432 k-points) on 4 vCPUs (AMD EPYC), summing to 2.1 min.", "Our DFT code, r²SCAN single point, 6 runs (16 atoms, spin-polarised): from 12 s (144 k-points, light settings) to 24 s (216 k-points) on 16 vCPUs (AMD EPYC), summing to 1.8 min.", "Our DFT code, r²SCAN relaxation, 4 runs (spin-polarised): from 13 s (8 atoms, 441 k-points, 6 steps) to 57 s (16 atoms, 216 k-points, 5 steps) on 16 vCPUs (AMD EPYC), summing to 1.8 min.", "Our DFT code, r²SCAN single point with band energies (16 atoms, 216 k-points, bands at 110 k-points, spin-polarised): 67 s on 16 vCPUs (AMD EPYC).", "Our DFT code, r²SCAN single point with density of states (16 atoms, 48 k-points, 384-point k-mesh for the density of states, spin-polarised): 32 s on 16 vCPUs (AMD EPYC).", "Our DFT code, r²SCAN+SOC single point with density of states (16 atoms, 48 k-points, 384-point k-mesh for the density of states): 12 min on 16 vCPUs (AMD EPYC).", "Together these used 4.7 vCPU-hours."]}}